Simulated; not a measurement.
{"material": "amorphous Al₅₇Hf₄₃ oxynitride with 50% N", "nominal_atomic_percent": {"Al": 24.03, "Hf": 18.13, "N": 28.92, "O": 28.92}, "how_its_cells_were_made": "The learned potential PET-MAD-S 1.6 cooled 6 melts of about 100 atoms (starting temperature 4100 to 4500 K) at 90 to 290 K/ps, with its pressure corrected to DFT's, to 45% of their starting temperature, and then to 300 K in a few ps. VASP, in r²SCAN+rVV10 without spin, then relaxed each glass's atoms and volume at 0 K. Springs kept the hot anions from pairing. So fast a quench leaves more disorder than a real glass has, and the composition may really crystallise or unmix.", "cell": "Number 1 of 6. One cell's values scatter about the glass's.", "atoms_in_the_cell": {"Al": 24, "Hf": 17, "N": 28, "O": 28}, "structure": {"method": "A learned potential's quench, last relaxed in r²SCAN+rVV10 by our DFT code.", "cubic_cell_side_angstrom": 10.579, "positions_angstrom": {"Al": [[7.14, 5.68, 2.16], [5.07, 1.93, 9.5], [6.02, 10.1, 3.65], [7.98, 4.85, 5.09], [0.94, 8.69, 8.02], [5.1, 10.04, 1.3], [2.94, 9.13, 10.24], [3.68, 7.24, 8.06], [3.18, 5.83, 3.51], [1.08, 6.21, 2.26], [0.15, 8.91, 0.29], [6.63, 7.22, 7.78], [1.57, 1.76, 3.92], [0.39, 0.34, 2.0], [0.31, 4.58, 4.78], [10.18, 0.94, 7.73], [8.49, 8.69, 2.45], [1.75, 7.09, 5.61], [7.92, 8.86, 5.45], [4.03, 1.97, 1.79], [8.61, 9.25, 8.69], [1.78, 3.87, 1.7], [7.54, 1.54, 8.63], [6.91, 2.82, 1.44]], "Hf": [[5.09, 2.93, 4.26], [8.22, 1.78, 4.62], [9.7, 3.09, 2.25], [10.0, 3.68, 7.49], [9.46, 6.63, 7.73], [1.85, 1.55, 10.02], [3.21, 9.46, 4.16], [7.39, 4.34, 9.67], [4.16, 4.87, 0.27], [2.44, 2.36, 6.92], [6.51, 7.68, 0.24], [9.56, 6.03, 0.35], [5.78, 3.9, 7.07], [4.39, 10.18, 7.68], [8.03, 0.35, 0.68], [5.41, 6.76, 4.96], [10.57, 10.18, 4.93]], "N": [[5.32, 3.23, 2.13], [1.58, 10.13, 0.3], [9.56, 5.01, 9.08], [6.83, 9.64, 1.92], [8.09, 1.74, 2.31], [8.12, 7.15, 1.51], [1.36, 6.02, 4.15], [9.62, 9.8, 1.43], [8.11, 8.2, 7.19], [6.18, 5.87, 6.64], [2.9, 2.97, 0.55], [0.75, 2.24, 8.44], [6.91, 3.37, 5.33], [7.03, 2.06, 10.32], [5.32, 3.82, 9.23], [2.72, 8.81, 8.47], [10.24, 1.25, 3.68], [3.38, 1.24, 8.6], [4.18, 3.06, 6.19], [2.75, 5.47, 1.79], [7.27, 6.46, 9.36], [10.13, 8.21, 9.26], [8.02, 4.37, 1.13], [9.45, 5.28, 6.17], [8.94, 0.45, 8.95], [6.26, 8.63, 4.74], [0.15, 4.8, 1.44], [4.36, 10.41, 2.86]], "O": [[5.22, 8.25, 8.03], [0.47, 7.41, 1.16], [3.39, 6.88, 6.34], [3.24, 2.17, 3.41], [9.24, 3.93, 4.06], [5.96, 0.93, 8.12], [1.11, 3.86, 6.25], [0.41, 1.91, 1.1], [0.74, 7.18, 7.08], [1.08, 3.42, 3.38], [8.52, 10.52, 5.49], [7.8, 3.21, 7.98], [4.52, 8.72, 0.29], [5.65, 6.0, 1.18], [4.65, 0.91, 0.4], [1.66, 1.15, 5.58], [0.22, 10.01, 7.07], [1.62, 10.48, 3.24], [9.19, 8.62, 4.1], [3.73, 7.52, 3.79], [7.09, 5.87, 3.91], [3.95, 10.21, 5.86], [1.45, 8.73, 5.04], [7.31, 9.3, 9.92], [9.48, 1.99, 6.45], [6.3, 1.12, 4.32], [3.65, 6.17, 9.44], [4.53, 5.02, 4.21]]}}, "density": {"method": "The volume that VASP's r²SCAN+rVV10 gave after the learned potential's quench.", "known_error": "It was 4% from the measured density (root mean square) in 45 oxide glasses and dense films.", "g_per_cm3": 6.34}, "thermal_conductivity": {"method": "Calculated by the harmonic theory of Allen and Feldman, in r²SCAN+rVV10 without spin, by our plane-wave PAW DFT code. That relaxed the cell's atoms again at its volume, to 0.003 eV/Å, and found its force constants by perturbation theory, at 500 eV and Γ. They were interpolated to 4×4×4 wavevectors, with the long-ranged forces of the Born charges. A mode's diffusivity sums its couplings to the others by the heat flux, and we gave that sum's delta function a Gaussian's standard deviation of 1.4 meV, which is four spacings of the lower half of the modes. The modes have Bose–Einstein statistics, and the structure is frozen at every temperature. Anharmonicity, the long free paths of sound waves, any electrons' heat and a film's interfaces are left out.", "known_error": "It usually reads low, and it failed its check on films. For about 55 bulk oxide glasses at room temperature, it gave a median 0.8 of the measured value, and 0.65 to 1.1 for eight in ten. About a quarter of those were measured as diffusivities, which we multiplied by our own heat capacities. For 19 oxide and nitride films the median was 0.8 too, but that range was 0.5 to 1.6, and it predicted the changes between one laboratory's films no better than assuming none. In–Zn and In–Ga–Zn oxides read 0.45 to 0.75, and no oxide of Hf or Zr could be checked. Other temperatures are nearly unchecked, and the cold values can be much lower still, as Si₃N₄'s was at 100 K.", "cautions": ["Some of these results are doubtful; see the notes after them."], "at_300_k_w_per_m_k": 0.831, "along_x_y_and_z_at_300_k_w_per_m_k": [0.833, 0.804, 0.855], "by_temperature_w_per_m_k": {"100 K": 0.361, "150 K": 0.523, "200 K": 0.654, "250 K": 0.755, "300 K": 0.831, "400 K": 0.932, "500 K": 0.991, "600 K": 1.03}, "notes_on_the_results": {"cautions": ["In this cell, some interpolated modes away from Γ are imaginary, and are left out."]}}, "dielectric_response": {"method": "Perturbation theory in r²SCAN+rVV10 by our DFT code, on a shifted 2×2×2 mesh, with the ions' part from the harmonic modes at Γ. One soft mode can dominate that part in a cell.", "known_error": "These weren't themselves checked against measurements. In 356 oxide cells both constants were a median 2% above those of a method in VASP, whose static constant erred by about 25% against measured oxides. That one was 1.6 to 1.8 times too high for five of nine films with much La or Zr, and only 0.4 to 0.6 of the four highest measured constants, those of Nb₂O₅, SrTa₂O₆, LaLuO₃ and a bismuth borate.", "electronic_dielectric_constant": 4.56, "static_dielectric_constant": 17.4, "mean_born_charges_e": {"Al": 2.75, "Hf": 4.61, "N": -2.81, "O": -2.34}}, "notes_on_the_results": {"remarks": ["1 of the 6 melts showed Bragg peaks at first, and ended amorphous only when cooled again, faster."]}, "run_times": ["r²SCAN+rVV10 relaxation, perturbation theory with a field and Allen–Feldman sums in our DFT code (97 atoms): 649 s on 16 vCPUs (AMD EPYC)."]}